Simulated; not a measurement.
{"formula": "BaPtZn3", "space_group": "Imma", "property": "orbital make-up of the electronic states", "method": {"name": "r²SCAN, with Löwdin's projections of the states", "program": "our DFT code", "known_error": "In our tests on 61 crystals, our DFT code and VASP agreed within 0.05 eV on a centre and 1 point on a share nine times in ten, but another choice of orbitals often changes a share by 10 to 60% of itself, and typically moves a centre by 0.1 eV, or by 0.3 for an early metal's d and 0.7 for a metal's p."}, "notes": ["Our DFT code projects the states on free atoms' orbitals, made orthogonal by Löwdin's method, and our own script averages over energy, so counts and shares are approximate.", "A shell's centre is the mean energy of the middle 80% of its filled states, over all its element's atoms, and its marks are the means around their 10% and 90% points. Its count includes its share of the bonds, so a formally empty shell has one too.", "In our tests against measurement (in arXiv:1505.05245 and arXiv:2007.11150), r²SCAN put the d states of Zn and Cd 1.6 to 3.2 eV too high.", "Energies are from the Fermi level, and states are counted down to −12 eV, or −17 for Ba 5p and Zn 3d. A shell may have gaps between its marks, so its centre is a mean and needn't be a level. Weight in a distant band can pull a mark far out, and the centre too.", "Densities of states are of both spins, and are converged to about 5%, except beside narrow peaks and in dips. Those at the Fermi level are averaged over about 0.1 eV, so beside a steep edge they take in its tail.", "The empty d shell of Ba is projected on for the shares, and not for the counts.", "The d shell of Ba is wide enough to take in part of the neighbours' states, so its weight at the Fermi level can be too high.", "These states are calculated without spin–orbit coupling, which would split Ba 5p and Pt 5d."], "caution": "Some of these results are doubtful; see the notes after them.", "values": {"filled_shells": {"Ba 5p": {"electrons_per_atom": 6.0, "centre_eV": -14.22, "lower_mark_eV": -14.5, "upper_mark_eV": -14.0}, "Pt 5d": {"electrons_per_atom": 9.4, "centre_eV": -3.56, "lower_mark_eV": -5.6, "upper_mark_eV": -2.6}, "Zn 3d": {"electrons_per_atom": 10.0, "centre_eV": -7.44, "lower_mark_eV": -7.8, "upper_mark_eV": -7.1}}, "states_at_the_fermi_level_per_eV_per_atom": 0.59, "mean_states_per_eV_per_atom_in_ranges_from_the_fermi_level": {"−1.5 to 0 eV": 0.34, "−0.3 to 0 eV": 0.44, "0 to 0.3 eV": 0.6, "0 to 1.5 eV": 0.44}, "shares_at_the_fermi_level_percent": {"Ba 5d": 46, "Pt 5d": 10, "Zn 3d": 1, "the rest": 43}, "states_at_the_fermi_level_per_eV_per_atom_of_its_element": {"Ba 5d": 1.35, "Pt 5d": 0.29, "Zn 3d": 0.012}}, "structure": {"cell": {"a": 6.462, "b": 9.587, "c": 7.261}, "sites": [["Ba", "4e", 0, 0.25, 0.4098], ["Pt", "4a", 0, 0, 0], ["Zn", "4e", 0, 0.25, 0.9124], ["Zn", "8g", 0.25, 0.5513, 0.25]], "relaxed_in": "r²SCAN", "starting_structure": "a calculated one from the Open Quantum Materials Database"}, "ground_state": {"method": "r²SCAN", "program": "our DFT code", "energy_above_hull_meV_per_atom": 0, "magnetic_order": "none"}, "notes_on_the_results": {"notes": ["Within 1.5 eV of the Fermi level the density of states, per eV and atom and averaged over about 0.1 eV, is highest (0.63) at the upper end of that range. Within 1.5 eV of the Fermi level it is lowest (0.21) at −1.25 eV.", "The rest of the states lies in shells that aren't named, such as most elements' outer s, or in no orbital, as between the atoms. At the Fermi level it is so large that the named shells are a poor description. Most metals' empty p shells aren't projected on, so their neighbours' counts and shares take in part of that weight."]}, "run_times": {"this_property": ["Our DFT code, r²SCAN single point with density of states, 2 runs (10 atoms, 7×7×7 k-mesh, 12×12×12 k-mesh for the density of states): 32 to 36 s each on 16 vCPUs (AMD EPYC).", "Of these, the runs added for the analysis of the shells (methods run: r²SCAN) used 8.5 vCPU-minutes.", "Of these, the runs added for the analysis of the Fermi level (methods run: r²SCAN) used 9.6 vCPU-minutes.", "A calculation may also rest on runs that weren't added for it."]}}